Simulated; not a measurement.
{"formula": "SrIrIn6", "space_group": "Pmma", "property": "optical response and colour of a metal", "method": {"name": "r²SCAN", "program": "dft", "known_error": "In our tests on 21 metals, its reflectance near 633 nm missed the measured one by 4 percentage points in the median, but by 19 to 28 in copper, TiN and AuAl₂, and in an earlier test by 38 in VN."}, "notes": ["The spectrum is that of independent particles, without local fields or spin–orbit coupling. The free electrons' damping isn't calculated, but taken as 0.1 eV. The transitions between bands are smeared by 0.1 eV, and their lifetimes, which would smooth peaks and dips, are left out.", "A reflectance is a flat surface's at normal incidence, and the colour is that of its mirror reflection in daylight. They and ε are means over polarisations. The film is free-standing and has that mean ε, and the sunlight is AM1.5G. The sphere is far smaller than the wavelength, and a value for a range is a mean over photon energy.", "The lowest plasmon is taken as the first energy at which ε₁ rises through zero with an ε₂ under 2, or under 5 if that zero is sharp. The strongest peak of energy loss can lie far higher. Over 8 eV ε₁ often grazes zero, so the plasmon can be many eV wide, and another zero could have counted. Its energy hasn't been tested against measurement."], "structure": {"cell": {"a": 8.554, "b": 4.376, "c": 10.613}, "sites": [["Sr", "2e", 0.25, 0, 0.2937], ["Ir", "2e", 0.25, 0, 0.8579], ["In", "2a", 0, 0, 0], ["In", "2d", 0, 0.5, 0.5], ["In", "2e", 0.25, 0, 0.6021], ["In", "2f", 0.25, 0.5, 0.0428], ["In", "4j", 0.0612, 0.5, 0.7802]], "relaxed_in": "r²SCAN", "starting_structure": "a calculated one from the Open Quantum Materials Database"}, "values": {"unscreened_plasma_energy_of_free_electrons_eV": 3.64, "least_unscreened_plasma_energy_over_polarisations_eV": 3.11, "polarisation_of_plasmon_and_onset": "along b", "lowest_plasmon_eV": 12.17, "interband_onset_eV": null, "reflectance_percent": {"450 nm": 60, "550 nm": 61, "633 nm": 64, "650 nm": 65}, "permittivity_at_633_nm": {"ε1": -8.5, "ε2": 27}, "interband_ε2": {"0.5 eV": 65, "0.75 eV": 57, "1 eV": 39, "1.25 eV": 34, "1.5 eV": 36, "2 eV": 25, "3 eV": 12, "5 eV": 6.1}, "plasmonic_quality_−ε1/ε2_at_633_nm": 0.32, "colour_CIELAB": {"L*": 83, "a*": 1, "b*": 2, "C*": 2}, "sunlight_absorbed_by_an_opaque_piece_percent": 36, "daylight_through_a_10_nm_film_percent": 19, "width_of_hyperbolic_range_eV": 0.0, "absorption_of_a_small_sphere_in_water_um2_per_um3": {"400 to 700 nm": 15, "700 to 1350 nm": 3.9}, "mean_interband_ε2_from_800_to_2500_nm": 45}, "ground_state": {"method": "r²SCAN", "program": "dft", "energy_above_hull_meV_per_atom": 0, "magnetic_order": "none"}, "notes_on_the_results": {"notes": ["The free electrons' plasma energy is 3.64 eV (3.5 along a, 4.2 along b and 3.1 along c). The plasmon is given for light polarised along b, where the crystal conducts best. With the transitions between bands, the lowest plasmon lies at 12.17 eV, where that polarisation's ε₁ rises through zero and ε₂, with the free electrons' part, is 0.34.", "For light polarised along b, the ε₂ of the transitions between bands is already over 1 at 0.3 eV, the lowest energy that is looked at, so no onset is given. A clear window, in which it stays under 1 just above the plasmon, is looked for only where the plasmon lies under 5 eV.", "At 633 nm, depending on the polarisation, it reflects 64% along a, 61% along b and 68% along c, a contrast of 8 points by the unrounded values.", "The absorption of a small sphere of it in water has no strong, clear peak between 0.5 and 5 eV, but rises to 86 μm² per μm³ by 5 eV. The sphere's plasmon needs ε₁ near −3.5 and a small ε₂.", "From 0.90 eV to 1.71 eV, ε₁ is negative for one polarisation and positive for another, and that is the widest of several such stretches. But to count as hyperbolic it has to be larger in size than ε₂ in both, and no such range is 0.05 eV wide. Within that stretch it comes nearest at 1.46 eV, where ε is −6.8 + 36i along a, −10 + 28i along b and 17 + 45i along c."]}, "run_times": {"this_property": ["r²SCAN single point with independent-particle optics (16 atoms, 168 k-points, 130 empty bands): 42 min on 16 vCPUs (AMD EPYC)."]}}